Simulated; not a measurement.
{"pair": "P–Y", "atomic_numbers": [15, 39], "series": ["Short-range repulsion between P and another atom", "Short-range repulsion between Y and another atom"], "about": "The energy of two neutral atoms as they're pushed together, over that of the separate atoms in the same method. It sets how an ion scatters and slows in plasma etching, sputtering and implantation. Each value is that of the lowest electronic state found with the nuclei at rest. A real collision can be too fast to stay in that state, and can eject electrons, and in a solid the neighbours change the last few eV.", "method": "All-electron calculations in PySCF, spin-unrestricted, with scalar relativity (spin-free X2C), Gaussian nuclei, density fitting and no spin–orbit coupling. The basis is Dyall's uncontracted all-electron triple-zeta one, to which we added even-tempered diffuse functions, and d and f functions in its gaps. It has no counterpoise correction. Of the functionals, r²SCAN is the main one, and only ωB97M-V has a term for dispersion.", "search": "At each distance r²SCAN searched the spins and the numbers of filled σ, π, δ and φ orbitals, in the like double-zeta basis, with real orbitals and the symmetry C2v. It moved one electron at a time, tried the neighbouring distances' configurations and orbitals, and tried opposite spins on the two atoms. The other methods ranked up to twelve of its configurations within 2 eV of its lowest, in that basis. Its own lowest few and each of theirs were then run in the triple-zeta basis, where each method gives its lowest. They all start from r²SCAN's orbitals, so they can miss a state that it puts higher or lacks, as where Hartree–Fock would part the two spins further, or slide into another of the same symmetry. No solution's stability was tested, so one may be a saddle point, and too high. For each free atom, up to eight within 2 eV were run in every method. A d-block atom was also run from every high-spin filling of its s and d orbitals, and of their hybrids. Under about 100 eV, Hartree–Fock then made a like search of its own for the pair, and gives the lower of its two results. MP2 and CCSD(T) weren't run on that search's states.", "correlated_methods": "CCSD(T) is unrestricted MP2 in the triple-zeta basis, plus the difference between CCSD(T) and MP2 in the double-zeta one, without its highest empty orbitals. For the pair it's the lowest over the configurations that are lowest in r²SCAN, ωB97M-V or MP2. A run with an amplitude over 0.6 has broken down, and isn't counted, for the pair or for an atom. CCSD(T) also needs the same Hartree–Fock determinant in both bases. So under 100 eV it isn't given where a jump in the difference between their MP2 correlation energies suggests otherwise, as at about 0.2% of points. MP2 and CCSD(T) correlate the outer 34 of the 54 electrons, and are given only at distances where a gap still lies between those and the rest. In MP2 tests of four heavy pairs that freeze shallow shells, that raised the repulsion by up to 4% at 20 to 110 eV, and by up to 16% at a few eV.", "formulas": "ZBL, Kr–C and Molière aren't calculations of this pair. They're the general screened Coulomb formulas that simulators of sputtering and implantation use, with the last two on Firsov's screening length, as in SDTrimSP's manual (Mutzke et al., report IPP 2019-02).", "numerical_checks": "A sample of 89 pairs was searched again, about twice as widely. Atoms with open d shells are the hardest to search, and there is one such atom in 39 of those pairs, and two in 14. Of the sample's 1845 distances, the second search was over 0.05 eV lower at 5 (at worst by 0.08 eV, for Mg–La at 2.2 Å, or 4% of its energy of 2.11 eV), and the first at 4 (at worst by 0.12 eV, for Br–Zr at 2 Å, or 7.1% of its energy of -1.67 eV). At 24 test geometries of 12 pairs, a much finer grid, exact integrals on the same density, and dropping fewer nearly dependent functions each moved r²SCAN's repulsion by at most 0.004 eV, and at most 0.7%.", "lab_check": "This sort of pair hasn't been checked against measurements, which we have only for pairs of noble gases. Pairs of noble gases missed our check against 26 curves of 14 pairs, which were fitted to the scattering of fast beams between 1954 and 1974, and mostly come from one review (Leonas, Sov. Phys. Usp. 15, 266 (1973)). At the middles of those curves, from 0.4 to 78 eV, r²SCAN's closest approach is off by a mean 5.4% (the mark was 5%, the signed mean is +3.7% and the worst 13%), CCSD(T)'s by 5.4% and the ZBL formula's by 9.7%. In its changes between pairs, of a mean 0.61 Å, r²SCAN is off by 21% (the mark was a third), with the right sign in 219 of the 222 over 0.1 Å.", "doubts": ["Some of these results are doubtful; see the notes after them."], "free_atoms_in_r²SCAN": {"P": {"spin": 3, "highest_filled_level_eV": -6.68}, "Y": {"spin": 1, "highest_filled_level_eV": -3.2}}, "energies_eV": [{"distance_Å": 0.2, "r²SCAN": 10788.5, "LDA": 10767.7, "PBE0": 10785.1, "ωB97M-V": 10789.9, "Hartree–Fock": 10806.0, "ZBL": 10583.0, "Kr–C": 10518.0, "Molière": 10206.7}, {"distance_Å": 0.25, "r²SCAN": 6617.6, "LDA": 6601.6, "PBE0": 6614.9, "ωB97M-V": 6618.9, "Hartree–Fock": 6630.1, "MP2": 6621.4, "CCSD(T)": 6623.3, "ZBL": 6541.2, "Kr–C": 6565.7, "Molière": 6503.8}, {"distance_Å": 0.3, "r²SCAN": 4312.8, "LDA": 4299.4, "PBE0": 4310.7, "ωB97M-V": 4314.1, "Hartree–Fock": 4323.3, "MP2": 4315.3, "CCSD(T)": 4317.0, "ZBL": 4278.2, "Kr–C": 4336.7, "Molière": 4425.3}, {"distance_Å": 0.35, "r²SCAN": 2972.9, "LDA": 2960.9, "PBE0": 2971.2, "ωB97M-V": 2974.1, "Hartree–Fock": 2983.1, "MP2": 2975.2, "CCSD(T)": 2976.9, "ZBL": 2917.9, "Kr–C": 2981.2, "Molière": 3152.2}, {"distance_Å": 0.4, "r²SCAN": 2145.1, "LDA": 2134.2, "PBE0": 2143.9, "ωB97M-V": 2146.4, "Hartree–Fock": 2156.4, "MP2": 2147.7, "CCSD(T)": 2149.5, "ZBL": 2056.4, "Kr–C": 2112.4, "Molière": 2320.0}, {"distance_Å": 0.45, "r²SCAN": 1577.4, "LDA": 1567.7, "PBE0": 1576.3, "ωB97M-V": 1578.3, "Hartree–Fock": 1588.3, "MP2": 1578.9, "CCSD(T)": 1580.9, "ZBL": 1488.1, "Kr–C": 1533.4, "Molière": 1748.8}, {"distance_Å": 0.5, "r²SCAN": 1155.0, "LDA": 1147.6, "PBE0": 1154.1, "ωB97M-V": 1155.8, "Hartree–Fock": 1162.0, "MP2": 1155.4, "CCSD(T)": 1156.6, "ZBL": 1100.5, "Kr–C": 1135.6, "Molière": 1341.8}, {"distance_Å": 0.6, "r²SCAN": 651.2, "LDA": 645.8, "PBE0": 650.9, "ωB97M-V": 652.0, "Hartree–Fock": 657.0, "MP2": 651.3, "CCSD(T)": 652.3, "ZBL": 633.5, "Kr–C": 653.6, "Molière": 820.3}, {"distance_Å": 0.7, "r²SCAN": 401.8, "LDA": 397.4, "PBE0": 401.7, "ωB97M-V": 402.6, "Hartree–Fock": 407.4, "MP2": 402.2, "CCSD(T)": 403.1, "ZBL": 384.2, "Kr–C": 395.7, "Molière": 518.9}, {"distance_Å": 0.8, "r²SCAN": 264.5, "LDA": 260.9, "PBE0": 264.5, "ωB97M-V": 265.3, "Hartree–Fock": 270.2, "MP2": 265.2, "CCSD(T)": 266.0, "ZBL": 242.1, "Kr–C": 249.1, "Molière": 335.9}, {"distance_Å": 0.9, "r²SCAN": 176.2, "LDA": 172.9, "PBE0": 176.1, "ωB97M-V": 176.9, "Hartree–Fock": 181.9, "MP2": 176.8, "CCSD(T)": 177.6, "ZBL": 157.2, "Kr–C": 161.5, "Molière": 221.2}, {"distance_Å": 1.0, "r²SCAN": 116.5, "LDA": 113.5, "PBE0": 116.3, "ωB97M-V": 117.0, "Hartree–Fock": 121.7, "MP2": 116.9, "CCSD(T)": 117.8, "ZBL": 104.6, "Kr–C": 107.1, "Molière": 147.5}, {"distance_Å": 1.1, "r²SCAN": 76.1, "LDA": 73.63, "PBE0": 76.06, "ωB97M-V": 76.67, "Hartree–Fock": 80.63, "MP2": 76.67, "CCSD(T)": 77.36, "ZBL": 70.99, "Kr–C": 72.36, "Molière": 99.35}, {"distance_Å": 1.2, "r²SCAN": 49.09, "LDA": 47.03, "PBE0": 49.12, "ωB97M-V": 49.68, "Hartree–Fock": 53.28, "MP2": 49.71, "CCSD(T)": 50.33, "ZBL": 49.05, "Kr–C": 49.55, "Molière": 67.5}, {"distance_Å": 1.3, "r²SCAN": 31.75, "LDA": 29.64, "PBE0": 31.78, "ωB97M-V": 31.86, "Hartree–Fock": 35.67, "MP2": 31.89, "CCSD(T)": 32.49, "ZBL": 34.44, "Kr–C": 34.32, "Molière": 46.18}, {"distance_Å": 1.4, "r²SCAN": 20.65, "LDA": 18.45, "PBE0": 20.39, "ωB97M-V": 20.4, "Hartree–Fock": 23.83, "MP2": 20.81, "CCSD(T)": 21.12, "ZBL": 24.54, "Kr–C": 23.97, "Molière": 31.78}, {"distance_Å": 1.5, "r²SCAN": 12.72, "LDA": 11.2, "PBE0": 12.68, "ωB97M-V": 12.96, "Hartree–Fock": 15.79, "MP2": 13.03, "CCSD(T)": 13.59, "ZBL": 17.72, "Kr–C": 16.87, "Molière": 21.98}, {"distance_Å": 1.6, "r²SCAN": 7.37, "LDA": 5.993, "PBE0": 7.367, "ωB97M-V": 7.735, "Hartree–Fock": 10.36, "MP2": 7.833, "CCSD(T)": 8.262, "ZBL": 12.95, "Kr–C": 11.94, "Molière": 15.27}, {"distance_Å": 1.8, "r²SCAN": 1.066, "LDA": -0.127, "PBE0": 1.152, "ωB97M-V": 1.434, "Hartree–Fock": 3.953, "MP2": 1.603, "ZBL": 7.157, "Kr–C": 6.067, "Molière": 7.458}, {"distance_Å": 2.0, "r²SCAN": -2.09, "LDA": -3.189, "PBE0": -1.969, "ωB97M-V": -1.659, "Hartree–Fock": 0.767, "MP2": -1.913, "CCSD(T)": -1.402, "ZBL": 4.111, "Kr–C": 3.128, "Molière": 3.687}, {"distance_Å": 2.2, "r²SCAN": -3.193, "LDA": -4.253, "PBE0": -3.049, "ωB97M-V": -2.714, "Hartree–Fock": -0.606, "MP2": -3.156, "CCSD(T)": -2.656, "ZBL": 2.438, "Kr–C": 1.631, "Molière": 1.841}], "closest_approach": {"about": "The turning point of a head-on collision with that energy in the centre-of-mass frame, by interpolating each method's energies.", "values": [{"energy_eV": 1, "distance_Å": {"r²SCAN": 1.803, "LDA": 1.751, "PBE0": 1.807, "ωB97M-V": 1.821, "Hartree–Fock": 1.979, "MP2": 1.826, "CCSD(T)": 1.827, "ZBL": 2.565, "Kr–C": 2.352, "Molière": 2.378}, "formulas'_errors_in_%_of_r²SCAN's_distance": {"ZBL": 42.3, "Kr–C": 30.4, "Molière": 31.9}, "of_the_methods_but_Hartree–Fock": {"spread_in_%_of_r²SCAN's_distance": 4.2, "against_ZBL": "all stop the atoms closer together"}}, {"energy_eV": 3, "distance_Å": {"r²SCAN": 1.722, "LDA": 1.68, "PBE0": 1.724, "ωB97M-V": 1.735, "Hartree–Fock": 1.846, "MP2": 1.744, "CCSD(T)": 1.744, "ZBL": 2.119, "Kr–C": 2.013, "Molière": 2.059}, "formulas'_errors_in_%_of_r²SCAN's_distance": {"ZBL": 23.1, "Kr–C": 16.9, "Molière": 19.6}, "of_the_methods_but_Hartree–Fock": {"spread_in_%_of_r²SCAN's_distance": 3.7, "against_ZBL": "all stop the atoms closer together"}}, {"energy_eV": 10, "distance_Å": {"r²SCAN": 1.546, "LDA": 1.52, "PBE0": 1.546, "ωB97M-V": 1.552, "Hartree–Fock": 1.608, "MP2": 1.554, "CCSD(T)": 1.564, "ZBL": 1.685, "Kr–C": 1.652, "Molière": 1.718}, "formulas'_errors_in_%_of_r²SCAN's_distance": {"ZBL": 9.0, "Kr–C": 6.8, "Molière": 11.1}, "of_the_methods_but_Hartree–Fock": {"spread_in_%_of_r²SCAN's_distance": 2.8, "against_ZBL": "all stop the atoms closer together"}}, {"energy_eV": 30, "distance_Å": {"r²SCAN": 1.313, "LDA": 1.297, "PBE0": 1.313, "ωB97M-V": 1.314, "Hartree–Fock": 1.343, "MP2": 1.314, "CCSD(T)": 1.319, "ZBL": 1.34, "Kr–C": 1.337, "Molière": 1.416}, "formulas'_errors_in_%_of_r²SCAN's_distance": {"ZBL": 2.1, "Kr–C": 1.8, "Molière": 7.8}, "of_the_methods_but_Hartree–Fock": {"spread_in_%_of_r²SCAN's_distance": 1.6, "against_ZBL": "all stop the atoms closer together"}}, {"energy_eV": 100, "distance_Å": {"r²SCAN": 1.036, "LDA": 1.03, "PBE0": 1.036, "ωB97M-V": 1.037, "Hartree–Fock": 1.048, "MP2": 1.037, "CCSD(T)": 1.039, "ZBL": 1.011, "Kr–C": 1.017, "Molière": 1.098}, "formulas'_errors_in_%_of_r²SCAN's_distance": {"ZBL": -2.4, "Kr–C": -1.8, "Molière": 6.0}, "of_the_methods_but_Hartree–Fock": {"spread_in_%_of_r²SCAN's_distance": 0.9, "against_ZBL": "all stop the atoms farther apart"}}, {"energy_eV": 300, "distance_Å": {"r²SCAN": 0.769, "LDA": 0.766, "PBE0": 0.769, "ωB97M-V": 0.77, "Hartree–Fock": 0.774, "MP2": 0.77, "CCSD(T)": 0.77, "ZBL": 0.753, "Kr–C": 0.759, "Molière": 0.827}, "formulas'_errors_in_%_of_r²SCAN's_distance": {"ZBL": -2.1, "Kr–C": -1.3, "Molière": 7.5}, "of_the_methods_but_Hartree–Fock": {"spread_in_%_of_r²SCAN's_distance": 0.6, "against_ZBL": "all stop the atoms farther apart"}}, {"energy_eV": 1000, "distance_Å": {"r²SCAN": 0.524, "LDA": 0.523, "PBE0": 0.524, "ωB97M-V": 0.524, "Hartree–Fock": 0.525, "MP2": 0.524, "CCSD(T)": 0.524, "ZBL": 0.517, "Kr–C": 0.522, "Molière": 0.559}, "formulas'_errors_in_%_of_r²SCAN's_distance": {"ZBL": -1.4, "Kr–C": -0.3, "Molière": 6.6}, "of_the_methods_but_Hartree–Fock": {"spread_in_%_of_r²SCAN's_distance": 0.3, "against_ZBL": "all stop the atoms farther apart"}}, {"energy_eV": 3000, "distance_Å": {"r²SCAN": 0.3487, "LDA": 0.3481, "PBE0": 0.3486, "ωB97M-V": 0.3488, "Hartree–Fock": 0.3492, "MP2": 0.3488, "CCSD(T)": 0.3489, "ZBL": 0.3462, "Kr–C": 0.3491, "Molière": 0.3578}, "formulas'_errors_in_%_of_r²SCAN's_distance": {"ZBL": -0.7, "Kr–C": 0.1, "Molière": 2.6}, "of_the_methods_but_Hartree–Fock": {"spread_in_%_of_r²SCAN's_distance": 0.2, "against_ZBL": "all stop the atoms farther apart"}}]}, "momentum_transfer_cross_section": {"about": "The classical scattering integral of 1 − cos θ over the impact area, at that energy in the centre-of-mass frame, by our own quadrature. A calculated curve counts only where it's positive, so the pair's attraction is left out. The nuclear stopping is the energy that the moving atom loses to one at rest, integrated over the impact area, and so is that area times half its loss in a head-on collision. It's for the elements' mean masses, and leaves out electronic stopping.", "values": [{"energy_eV": 100, "area_Å²": {"r²SCAN": 3.97, "LDA": 3.91, "PBE0": 3.96, "ωB97M-V": 3.97, "Hartree–Fock": 4.06, "MP2": 3.98, "CCSD(T)": 3.99, "ZBL": 3.83, "Kr–C": 3.87, "Molière": 4.45}, "formulas'_errors_in_%_of_r²SCAN's_area": {"ZBL": -3.5, "Kr–C": -2.5, "Molière": 12.2}, "nuclear_stopping": {"P on Y": {"energy_in_the_laboratory_eV": 135, "eV_Å²": {"r²SCAN": 205.0, "ZBL": 198.0}}, "Y on P": {"energy_in_the_laboratory_eV": 387, "eV_Å²": {"r²SCAN": 588.0, "ZBL": 568.0}}}}, {"energy_eV": 300, "area_Å²": {"r²SCAN": 2.34, "LDA": 2.32, "PBE0": 2.34, "ωB97M-V": 2.35, "Hartree–Fock": 2.38, "MP2": 2.35, "CCSD(T)": 2.35, "ZBL": 2.19, "Kr–C": 2.23, "Molière": 2.64}, "formulas'_errors_in_%_of_r²SCAN's_area": {"ZBL": -6.5, "Kr–C": -4.9, "Molière": 12.5}, "nuclear_stopping": {"P on Y": {"energy_in_the_laboratory_eV": 405, "eV_Å²": {"r²SCAN": 363.0, "ZBL": 340.0}}, "Y on P": {"energy_in_the_laboratory_eV": 1161, "eV_Å²": {"r²SCAN": 1040.0, "ZBL": 975.0}}}}, {"energy_eV": 1000, "area_Å²": {"r²SCAN": 1.11, "LDA": 1.11, "PBE0": 1.11, "ωB97M-V": 1.11, "Hartree–Fock": 1.12, "MP2": 1.11, "CCSD(T)": 1.11, "ZBL": 1.08, "Kr–C": 1.1, "Molière": 1.29}, "formulas'_errors_in_%_of_r²SCAN's_area": {"ZBL": -2.9, "Kr–C": -0.9, "Molière": 16.2}, "nuclear_stopping": {"P on Y": {"energy_in_the_laboratory_eV": 1348, "eV_Å²": {"r²SCAN": 575.0, "ZBL": 558.0}}, "Y on P": {"energy_in_the_laboratory_eV": 3870, "eV_Å²": {"r²SCAN": 1650.0, "ZBL": 1600.0}}}}, {"energy_eV": 3000, "area_Å²": {"r²SCAN": 0.528, "LDA": 0.526, "PBE0": 0.528, "ωB97M-V": 0.528, "Hartree–Fock": 0.53, "MP2": 0.528, "CCSD(T)": 0.529, "ZBL": 0.511, "Kr–C": 0.522, "Molière": 0.575}, "formulas'_errors_in_%_of_r²SCAN's_area": {"ZBL": -3.1, "Kr–C": -1.1, "Molière": 8.9}, "nuclear_stopping": {"P on Y": {"energy_in_the_laboratory_eV": 4045, "eV_Å²": {"r²SCAN": 819.0, "ZBL": 793.0}}, "Y on P": {"energy_in_the_laboratory_eV": 11611, "eV_Å²": {"r²SCAN": 2350.0, "ZBL": 2280.0}}}}]}, "electronic_states": {"about": "In r²SCAN. The screening is the energy as a share of the bare nuclei's repulsion. The spin is the excess of electrons with one spin over those with the other, or 2S. Where S² is well over S(S + 1), the determinant mixes several spin states, and its spin needn't be the true ground state's. Other methods' spins are given where their lowest configuration's differs. A dipole is positive if the second atom's end is. The next configuration's energy is over the lowest's, and is given only where one that was run lies within 1 eV. It has to differ in its numbers of σ, π, δ or φ electrons, or of doubly filled orbitals.", "values": [{"distance_Å": 0.2, "screening": 0.256, "electrons": "22 σ, 24 π, 8 δ", "spin": 0, "S²": 0.0, "highest_filled_level_eV": -5.69, "dipole_D": -0.24, "starts_tried": 4}, {"distance_Å": 0.25, "screening": 0.196, "electrons": "22 σ, 24 π, 8 δ", "spin": 0, "S²": 0.0, "highest_filled_level_eV": -6.93, "dipole_D": -0.99, "starts_tried": 5}, {"distance_Å": 0.3, "screening": 0.154, "electrons": "22 σ, 24 π, 8 δ", "spin": 0, "S²": 0.0, "highest_filled_level_eV": -5.97, "dipole_D": -1.0, "starts_tried": 5}, {"distance_Å": 0.35, "screening": 0.124, "electrons": "22 σ, 24 π, 8 δ", "spin": 0, "S²": 0.0, "highest_filled_level_eV": -5.0, "dipole_D": -0.36, "starts_tried": 5}, {"distance_Å": 0.4, "screening": 0.102, "electrons": "22 σ, 24 π, 8 δ", "spin": 0, "S²": 0.0, "highest_filled_level_eV": -4.3, "dipole_D": 0.39, "starts_tried": 7}, {"distance_Å": 0.45, "screening": 0.0843, "electrons": "22 σ, 24 π, 8 δ", "spin": 0, "S²": 0.0, "highest_filled_level_eV": -3.63, "dipole_D": 0.78, "starts_tried": 8}, {"distance_Å": 0.5, "screening": 0.0686, "electrons": "24 σ, 22 π, 8 δ", "spin": 2, "S²": 2.01, "highest_filled_level_eV": -4.52, "dipole_D": 3.48, "next_configuration_eV": 0.99, "starts_tried": 14}, {"distance_Å": 0.6, "screening": 0.0464, "electrons": "24 σ, 22 π, 8 δ", "spin": 2, "S²": 2.01, "highest_filled_level_eV": -4.58, "dipole_D": 4.39, "starts_tried": 16}, {"distance_Å": 0.7, "screening": 0.0334, "electrons": "24 σ, 22 π, 8 δ", "spin": 2, "S²": 2.01, "highest_filled_level_eV": -4.61, "dipole_D": 4.26, "starts_tried": 20}, {"distance_Å": 0.8, "screening": 0.0251, "electrons": "24 σ, 23 π, 7 δ", "spin": 2, "S²": 2.01, "highest_filled_level_eV": -3.92, "dipole_D": 3.48, "next_configuration_eV": 0.37, "starts_tried": 20}, {"distance_Å": 0.9, "screening": 0.0188, "electrons": "24 σ, 24 π, 6 δ", "spin": 2, "S²": 2.01, "highest_filled_level_eV": -4.12, "dipole_D": 2.82, "next_configuration_eV": 0.72, "starts_tried": 21}, {"distance_Å": 1.0, "screening": 0.0138, "electrons": "24 σ, 24 π, 6 δ", "spin": 2, "S²": 2.01, "highest_filled_level_eV": -2.95, "dipole_D": 2.58, "next_configuration_eV": 0.61, "starts_tried": 21}, {"distance_Å": 1.1, "screening": 0.00994, "electrons": "25 σ, 24 π, 5 δ", "spin": 2, "S²": 2.0, "highest_filled_level_eV": -3.2, "dipole_D": 1.42, "next_configuration_eV": 0.22, "starts_tried": 20}, {"distance_Å": 1.2, "screening": 0.00699, "electrons": "25 σ, 24 π, 5 δ", "spin": 2, "S²": 2.0, "highest_filled_level_eV": -3.27, "dipole_D": 1.93, "spin_in_other_methods": {"MP2": 0, "CCSD(T)": 0}, "next_configuration_eV": 0.88, "starts_tried": 17}, {"distance_Å": 1.3, "screening": 0.0049, "electrons": "25 σ, 24 π, 5 δ", "spin": 2, "S²": 2.0, "highest_filled_level_eV": -2.82, "dipole_D": 2.21, "spin_in_other_methods": {"LDA": 0, "PBE0": 0, "ωB97M-V": 0, "MP2": 0, "CCSD(T)": 0}, "next_configuration_eV": 0.36, "starts_tried": 15}, {"distance_Å": 1.4, "screening": 0.00343, "electrons": "25 σ, 24 π, 5 δ", "spin": 2, "S²": 2.0, "highest_filled_level_eV": -2.49, "dipole_D": 2.42, "spin_in_other_methods": {"LDA": 0, "PBE0": 0, "ωB97M-V": 0, "MP2": 0, "CCSD(T)": 0}, "next_configuration_eV": 0.0, "starts_tried": 13}, {"distance_Å": 1.5, "screening": 0.00226, "electrons": "26 σ, 24 π, 4 δ", "spin": 2, "S²": 2.0, "highest_filled_level_eV": -3.4, "dipole_D": 0.15, "spin_in_other_methods": {"ωB97M-V": 0, "MP2": 0, "CCSD(T)": 0}, "next_configuration_eV": 0.59, "starts_tried": 13}, {"distance_Å": 1.6, "screening": 0.0014, "electrons": "26 σ, 24 π, 4 δ", "spin": 2, "S²": 2.01, "highest_filled_level_eV": -3.59, "dipole_D": 1.29, "starts_tried": 13}, {"distance_Å": 1.8, "screening": 0.000228, "electrons": "26 σ, 24 π, 4 δ", "spin": 0, "S²": 0.1, "highest_filled_level_eV": -3.41, "dipole_D": 3.92, "spin_in_other_methods": {"Hartree–Fock": 2}, "next_configuration_eV": 0.14, "starts_tried": 14}, {"distance_Å": 2.0, "screening": -0.000496, "electrons": "26 σ, 24 π, 4 δ", "spin": 0, "S²": 0.0, "highest_filled_level_eV": -3.9, "dipole_D": 5.88, "next_configuration_eV": 0.48, "starts_tried": 14}, {"distance_Å": 2.2, "screening": -0.000834, "electrons": "26 σ, 24 π, 4 δ", "spin": 0, "S²": 0.0, "highest_filled_level_eV": -4.27, "dipole_D": 6.95, "next_configuration_eV": 0.57, "starts_tried": 15}]}, "convergence_with_the_basis": [{"distance_Å": 0.35, "r²SCAN_eV": {"double_zeta": 2995.3, "triple_zeta": 2972.9, "quadruple_zeta": 2970.3}, "triple_over_quadruple_in_%": 0.1}, {"distance_Å": 0.8, "r²SCAN_eV": {"double_zeta": 266.1, "triple_zeta": 264.5, "quadruple_zeta": 264.0}, "triple_over_quadruple_in_%": 0.2}, {"distance_Å": 1.3, "r²SCAN_eV": {"double_zeta": 32.08, "triple_zeta": 31.75, "quadruple_zeta": 31.66}, "triple_over_quadruple_in_%": 0.3}, {"distance_Å": 1.6, "r²SCAN_eV": {"double_zeta": 7.537, "triple_zeta": 7.37, "quadruple_zeta": 7.34}, "triple_over_quadruple_in_%": 0.4}], "against_VASP": {"about": "How close VASP's PAW files can come. These are other runs than those above: r²SCAN without spin and with Fermi smearing of 0.3 eV, for the pair and its atoms, so that both codes treat spin and occupations alike. The values are free energies. VASP had its PBE-made files, a cubic box of 11 Å and the stated cutoff. Its error is against PySCF with all electrons, and includes those of its frozen cores, its overlapping spheres, its cutoff and its box, and that of PySCF's basis. The box's reached 3.5% in tests with Cs, at 3 eV. VASP's error is given as a percentage only where the all-electron repulsion is over 3 eV. A null is a run that didn't converge or finish, as VASP's may not where its spheres overlap far.", "values": [{"distance_Å": 0.8, "all_electrons_eV": 263.3, "VASP_eV": {"P and Y_sv at 400 eV": 171.0, "P_h and Y_sv_GW at 900 eV": 241.0}, "error_in_%": {"P and Y_sv at 400 eV": -35.1, "P_h and Y_sv_GW at 900 eV": -8.5}}, {"distance_Å": 0.9, "all_electrons_eV": 175.3, "VASP_eV": {"P and Y_sv at 400 eV": 113.9, "P_h and Y_sv_GW at 900 eV": 171.8}, "error_in_%": {"P and Y_sv at 400 eV": -35.0, "P_h and Y_sv_GW at 900 eV": -2.0}}, {"distance_Å": 1.0, "all_electrons_eV": 115.4, "VASP_eV": {"P and Y_sv at 400 eV": 77.12, "P_h and Y_sv_GW at 900 eV": 114.0}, "error_in_%": {"P and Y_sv at 400 eV": -33.2, "P_h and Y_sv_GW at 900 eV": -1.3}}, {"distance_Å": 1.1, "all_electrons_eV": 74.92, "VASP_eV": {"P and Y_sv at 400 eV": 53.1, "P_h and Y_sv_GW at 900 eV": 74.09}, "error_in_%": {"P and Y_sv at 400 eV": -29.1, "P_h and Y_sv_GW at 900 eV": -1.1}}, {"distance_Å": 1.2, "all_electrons_eV": 48.08, "VASP_eV": {"P and Y_sv at 400 eV": 36.56, "P_h and Y_sv_GW at 900 eV": 47.58}, "error_in_%": {"P and Y_sv at 400 eV": -24.0, "P_h and Y_sv_GW at 900 eV": -1.0}}, {"distance_Å": 1.3, "all_electrons_eV": 30.6, "VASP_eV": {"P and Y_sv at 400 eV": 24.8, "P_h and Y_sv_GW at 900 eV": 30.29}, "error_in_%": {"P and Y_sv at 400 eV": -19.0, "P_h and Y_sv_GW at 900 eV": -1.0}}, {"distance_Å": 1.4, "all_electrons_eV": 19.25, "VASP_eV": {"P and Y_sv at 400 eV": 16.4, "P_h and Y_sv_GW at 900 eV": 19.06}, "error_in_%": {"P and Y_sv at 400 eV": -14.8, "P_h and Y_sv_GW at 900 eV": -1.0}}, {"distance_Å": 1.5, "all_electrons_eV": 11.66, "VASP_eV": {"P and Y_sv at 400 eV": 10.32, "P_h and Y_sv_GW at 900 eV": 11.54}, "error_in_%": {"P and Y_sv at 400 eV": -11.5, "P_h and Y_sv_GW at 900 eV": -1.0}}, {"distance_Å": 1.6, "all_electrons_eV": 6.309, "VASP_eV": {"P and Y_sv at 400 eV": 5.757, "P_h and Y_sv_GW at 900 eV": 6.232}, "error_in_%": {"P and Y_sv at 400 eV": -8.8, "P_h and Y_sv_GW at 900 eV": -1.2}}, {"distance_Å": 1.8, "all_electrons_eV": -0.262, "VASP_eV": {"P and Y_sv at 400 eV": -0.32, "P_h and Y_sv_GW at 900 eV": -0.296}}, {"distance_Å": 2.0, "all_electrons_eV": -3.346, "VASP_eV": {"P and Y_sv at 400 eV": -3.345, "P_h and Y_sv_GW at 900 eV": -3.353}}]}, "notes_on_the_results": {"doubts": ["At 1.4 Å a coupled-cluster amplitude is over 0.25, so one determinant describes the pair poorly, and MP2 and CCSD(T) are less sure there."]}, "run_times": ["a free atom's levels in PySCF, in r²SCAN and then Hartree–Fock, to choose its frozen core, 2 runs (1 atoms): 3 to 4 s each on 16 vCPUs (AMD EPYC).", "all-electron runs of a free atom in PySCF: a search of its configurations in r²SCAN, and then LDA, PBE0, ωB97M-V, Hartree–Fock, MP2 and CCSD(T), 2 runs (1 atoms): 10 to 235 s each on 16 vCPUs (AMD EPYC).", "all-electron runs of the pair at each distance in PySCF: a search of its configurations in r²SCAN, and then LDA, PBE0, ωB97M-V, Hartree–Fock, MP2 and CCSD(T) (2 atoms): 3,607 s on 32 vCPUs (Intel Xeon).", "a search of the pair's configurations, in all-electron Hartree–Fock in PySCF (2 atoms): 1,500 s on 16 vCPUs (AMD EPYC).", "all-electron runs of a free atom in PySCF, from each high-spin filling of its s and d orbitals: r²SCAN, LDA, PBE0, ωB97M-V, Hartree–Fock, MP2 and CCSD(T) (1 atoms): 171 s on 16 vCPUs (AMD EPYC).", "all-electron r²SCAN single points without spin in PySCF, of the pair and its atoms (2 atoms): 60 s on 16 vCPUs (AMD EPYC)."]}